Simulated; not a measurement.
{"material": "amorphous SiO₂/largely crystalline HfO₂ with an oxide layer of 75% Sr and 25% B", "family": "dipole layers between amorphous silica and largely crystalline hafnia", "design": {"dopant": "B", "codopant": "Sr", "share": 75}, "added_cations_1e14_per_cm2": {"B": 1.81, "Sr": 5.44}, "method": "Learned potentials made this structure. NEP89 quenched the two films, and PET-MAD relaxed them, and then, with every mass set to 25 u, melted the middle of the stack at 5000 K, held it at 3200 K for 4.5 ps, cooled it to 1400 K in 9 ps and then to 100 K, and relaxed it. r²SCAN at 500 eV (PAW, Γ point, dipole correction) then relaxed it for up to 12 steps, towards 0.12 eV/Å. Atoms tagged 0 stayed where the potentials put them, and those tagged 2 moved as one body. The undoped stacks' and crystalline oxides' values were calculated beforehand in the DFT code, with the same PAW files. A threshold shift is the vacuum step of a blank, which is the same stack with a layer of HfO₂, less this stack's.", "check_against_measurements": "This method missed its check: for six elements, differences between mean shifts were 0.32 V off, where 0.25 was allowed and predicting no change gives 0.44. That supports a large change's direction, and not its size. The other quantities are unchecked. No measured shift was compared for B. Measured with Sr alone, in other stacks: the most negative of five caps of unknown dose (Kirsch et al., Applied Physics Letters, 2008), whose shifts were 0.25 to 0.6 V in size (Sivasubramani et al., VLSI Symposium 2007).", "limits": "There is no silicon channel, gate metal or fixed charge, and the layer was put at the interface by hand. The potentials have no explicit long-range electrostatics. PET-MAD's energies favour large dipoles more than r²SCAN's do, so it probably exaggerates differences between layers. The slab's free faces can set its gap. The melt's height is fixed by an assumed volume for each oxide, which the added thickness mostly repeats.", "note": "This is one small glass. Its step scatters from glass to glass by 0.6 to 1.2 V, depending on the layer, so only the mean of many is a prediction. A state's shares are as the DFT code divides it among the atoms, and another division would give other shares.", "zero_of_the_shifts": "The blank only adds HfO₂ to HfO₂, which should shift nothing, yet its vacuum step lies 0.26 ± 0.05 V from that of the stack with no layer, for an unknown cause. So the zero of these shifts is unsure by about that much, and those from the blank were mostly more negative than the measured ones.", "threshold_shift_of_all_cells_V": {"mean": -0.932, "standard_error": 0.089, "cells": 127, "mean_from_the_stack_with_no_layer": -0.661}, "r2SCAN": {"vacuum_step_hafnia_less_silica_eV": 0.165, "slab_gap_eV": 3.826, "highest_filled_state_shares": {"O": 0.95, "Si": 0.0, "Hf": 0.05, "Sr": 0.0, "B": 0.0}, "lowest_empty_state_shares": {"O": 0.66, "Si": 0.12, "Hf": 0.04, "Sr": 0.16, "B": 0.03}, "threshold_shift_V": -0.913, "largest_force_left_eV_per_angstrom": 0.168, "dopants": {"B": {"effective_coordination_number": 2.97, "oxygen_bond_angstrom": 1.375, "share_of_its_oxygens_on_Si": 0.5, "share_of_its_oxygens_on_Hf": 0.33}, "Sr": {"effective_coordination_number": 5.42, "oxygen_bond_angstrom": 2.551, "share_of_its_oxygens_on_Si": 0.63, "share_of_its_oxygens_on_Hf": 0.4}}, "Si_O_Si_bridges": 42, "oxygens_on_one_Si": 12, "O_O_bonds": 0}, "structure_from_the_learned_potentials": {"cell_angstrom": [10.5, 10.5, 29.0], "elements": "O Si Si O Si Si O O O O O O O O Si Si O Si O O Si O Si O O O O O O O O O Si Si Si Si O Si O O O O O O O O O Si Si Si O O Si O Si Si Si O O Si O Si O O O O O O O O Si O O O O Hf O Hf Hf O O Hf O O Hf O O O O O O O O O Hf O O O O Hf Hf O Hf Hf Hf O O Hf O Hf O O Hf Hf Hf O Hf O Hf Hf O Hf O O O O O O O O O O O O Hf O O Hf O O Hf Hf O O O Sr O O B O Sr O Sr Sr O B O Sr O Sr O", "tags": "00111101010010011110101010000111100000111001111110000100010111100000100121211221211121122222111212121221122221222221121211111112212111122221121211111111111111111", "positions_angstrom": [[3.792, 8.636, 7.77], [7.759, 6.128, 6.036], [9.346, 1.045, 9.439], [5.878, 0.287, 10.42], [10.334, 8.781, 8.888], [1.234, 10.212, 10.95], [2.529, 9.743, 5.84], [4.273, 5.05, 9.997], [0.84, 8.974, 7.644], [9.627, 7.369, 8.995], [9.82, 1.981, 8.172], [0.315, 0.647, 6.152], [0.803, 8.866, 10.179], [5.934, 2.507, 5.746], [5.158, 8.145, 8.511], [10.442, 3.149, 13.076], [9.053, 6.101, 12.476], [3.155, 1.261, 9.186], [8.657, 6.316, 15.208], [5.305, 6.587, 8.128], [3.642, 8.007, 14.94], [7.894, 6.068, 7.648], [4.284, 3.506, 10.65], [7.062, 10.428, 5.7], [5.731, 2.819, 10.165], [6.581, 5.103, 5.588], [7.075, 1.338, 7.898], [5.059, 8.904, 5.463], [7.426, 7.683, 5.627], [5.119, 8.285, 10.113], [3.699, 7.432, 16.413], [1.413, 2.639, 13.11], [8.696, 4.802, 11.528], [0.003, 4.905, 6.175], [1.467, 10.311, 6.925], [2.9, 5.617, 5.969], [6.392, 8.9, 7.768], [5.436, 4.038, 6.054], [4.372, 3.634, 12.232], [7.318, 8.681, 11.486], [10.356, 4.51, 14.171], [0.161, 3.307, 6.022], [8.515, 2.015, 5.849], [7.252, 4.387, 12.026], [1.045, 9.647, 12.496], [0.025, 0.824, 10.665], [3.048, 2.727, 9.919], [0.801, 8.703, 13.843], [6.156, 1.47, 9.274], [7.073, 1.446, 6.28], [10.377, 5.223, 7.774], [4.625, 1.343, 8.478], [3.629, 8.592, 6.134], [8.66, 5.171, 9.961], [6.535, 8.962, 6.129], [9.963, 1.967, 6.552], [4.356, 5.309, 8.393], [0.45, 7.104, 13.807], [9.2, 5.596, 5.454], [9.688, 6.043, 13.988], [2.684, 0.243, 10.442], [5.934, 9.341, 11.106], [9.254, 9.996, 8.887], [1.372, 5.433, 5.501], [4.016, 4.548, 5.382], [2.956, 5.472, 7.595], [5.168, 4.098, 7.669], [2.117, 0.875, 7.999], [4.876, 9.074, 14.771], [3.246, 7.139, 5.562], [9.157, 5.873, 8.627], [8.005, 1.505, 10.216], [4.398, 7.596, 23.618], [7.822, 3.619, 16.117], [0.9, 10.41, 23.573], [6.228, 0.163, 19.464], [6.049, 9.487, 17.866], [0.9, 3.79, 22.083], [4.4, 9.042, 22.096], [6.091, 1.716, 17.944], [6.152, 5.205, 21.601], [2.608, 5.37, 19.493], [9.715, 3.248, 17.817], [6.138, 6.42, 14.299], [4.399, 3.79, 22.085], [4.488, 1.308, 19.828], [2.867, 9.362, 17.987], [6.152, 10.455, 21.611], [0.899, 5.156, 23.558], [7.897, 10.41, 23.572], [7.902, 5.157, 23.558], [2.65, 5.204, 21.602], [7.568, 3.948, 19.914], [9.661, 8.876, 18.062], [2.823, 0.144, 19.473], [7.897, 2.352, 23.614], [8.994, 0.839, 16.645], [7.897, 7.597, 23.616], [2.906, 1.622, 17.944], [6.148, 6.452, 23.188], [6.833, 5.422, 16.034], [4.397, 2.35, 23.616], [0.9, 9.044, 22.098], [9.498, 2.466, 15.799], [7.735, 2.915, 18.25], [2.65, 2.676, 21.801], [9.65, 7.929, 21.806], [7.899, 9.043, 22.097], [9.648, 10.456, 21.616], [6.373, 5.615, 19.445], [6.148, 7.929, 21.805], [2.649, 10.456, 21.613], [9.648, 6.451, 23.188], [9.648, 1.209, 23.197], [2.649, 6.452, 23.188], [0.996, 6.453, 19.071], [1.174, 2.844, 18.163], [0.899, 2.352, 23.612], [9.576, 10.434, 19.484], [6.149, 1.205, 23.195], [4.471, 9.279, 19.959], [9.87, 7.436, 19.51], [4.398, 6.545, 19.287], [0.988, 2.401, 16.098], [0.785, 0.982, 18.997], [8.058, 1.269, 19.446], [7.936, 9.266, 20.039], [9.648, 2.677, 21.802], [4.403, 10.408, 23.57], [2.798, 4.188, 17.807], [4.4, 5.156, 23.558], [6.365, 6.811, 17.352], [1.251, 3.83, 19.921], [0.661, 9.088, 20.08], [4.561, 8.171, 18.082], [9.65, 5.204, 21.6], [6.147, 2.677, 21.802], [7.898, 3.791, 22.083], [2.65, 7.93, 21.806], [4.382, 4.053, 19.983], [4.467, 2.83, 18.43], [2.649, 1.207, 23.196], [8.126, 6.515, 19.397], [0.899, 7.596, 23.617], [9.297, 2.138, 13.728], [2.577, 3.878, 14.672], [9.869, 3.701, 11.67], [6.627, 10.444, 13.84], [5.539, 9.663, 13.694], [4.877, 4.781, 15.288], [7.87, 9.06, 16.271], [3.787, 6.61, 14.007], [8.837, 10.29, 12.579], [5.933, 6.364, 11.82], [4.982, 9.348, 12.452], [4.898, 5.903, 14.529], [2.233, 8.789, 14.644], [6.441, 2.288, 12.533], [10.113, 9.435, 14.628], [1.007, 10.209, 16.613], [6.087, 4.305, 17.865]]}, "structure_after_r2SCAN": {"cell_angstrom": [10.5, 10.5, 29.0], "elements": "O Si Si O Si Si O O O O O O O O Si Si O Si O O Si O Si O O O O O O O O O Si Si Si Si O Si O O O O O O O O O Si Si Si O O Si O Si Si Si O O Si O Si O O O O O O O O Si O O O O Hf O Hf Hf O O Hf O O Hf O O O O O O O O O Hf O O O O Hf Hf O Hf Hf Hf O O Hf O Hf O O Hf Hf Hf O Hf O Hf Hf O Hf O O O O O O O O O O O O Hf O O Hf O O Hf Hf O O O Sr O O B O Sr O Sr Sr O B O Sr O Sr O", "tags": "00111101010010011110101010000111100000111001111110000100010111100000100121211221211121122222111212121221122221222221121211111112212111122221121211111111111111111", "positions_angstrom": [[3.792, 8.636, 7.77], [7.759, 6.128, 6.036], [9.472, 1.064, 9.498], [6.001, 0.319, 10.35], [10.37, 8.778, 8.926], [1.417, 10.208, 10.89], [2.529, 9.743, 5.84], [4.303, 5.052, 9.986], [0.84, 8.974, 7.644], [9.635, 7.367, 9.014], [9.82, 1.981, 8.172], [0.315, 0.647, 6.152], [0.868, 8.852, 10.197], [5.934, 2.507, 5.746], [5.158, 8.145, 8.511], [10.942, 3.183, 12.797], [9.488, 6.127, 12.164], [3.168, 1.28, 9.167], [9.186, 6.554, 14.831], [5.305, 6.587, 8.128], [3.976, 8.122, 14.972], [7.894, 6.068, 7.648], [4.368, 3.52, 10.634], [7.062, 10.428, 5.7], [5.816, 2.855, 10.089], [6.581, 5.103, 5.588], [7.075, 1.338, 7.898], [5.059, 8.904, 5.463], [7.426, 7.683, 5.627], [5.216, 8.313, 10.107], [4.068, 7.704, 16.488], [1.936, 2.774, 12.731], [9.02, 4.721, 11.449], [0.003, 4.905, 6.175], [1.467, 10.311, 6.925], [2.9, 5.617, 5.969], [6.392, 8.9, 7.768], [5.436, 4.038, 6.054], [4.59, 3.652, 12.197], [7.484, 8.74, 11.365], [10.831, 4.613, 13.836], [0.161, 3.307, 6.022], [8.515, 2.015, 5.849], [7.673, 4.338, 12.178], [1.398, 9.774, 12.448], [0.262, 0.849, 10.591], [3.117, 2.731, 9.927], [1.176, 8.79, 13.749], [6.098, 1.484, 9.207], [7.073, 1.446, 6.28], [10.377, 5.223, 7.774], [4.625, 1.343, 8.478], [3.629, 8.592, 6.134], [8.615, 5.126, 9.922], [6.535, 8.962, 6.129], [9.963, 1.967, 6.552], [4.356, 5.309, 8.393], [0.924, 7.209, 13.471], [9.2, 5.596, 5.454], [10.187, 6.147, 13.647], [2.868, 0.181, 10.356], [6.069, 9.386, 11.068], [9.317, 10.01, 8.949], [1.372, 5.433, 5.501], [4.016, 4.548, 5.382], [2.956, 5.472, 7.595], [5.168, 4.098, 7.669], [2.117, 0.875, 7.999], [5.188, 9.225, 14.768], [3.246, 7.139, 5.562], [9.157, 5.873, 8.627], [8.24, 1.537, 10.387], [5.23, 8.43, 23.185], [8.487, 3.996, 15.781], [1.733, 11.244, 23.14], [7.011, 0.872, 19.039], [6.842, 10.1, 17.477], [1.732, 4.624, 21.65], [5.233, 9.876, 21.663], [6.908, 2.391, 17.593], [6.984, 6.039, 21.168], [3.462, 6.128, 19.031], [10.492, 3.979, 17.4], [6.52, 6.672, 13.901], [5.231, 4.624, 21.652], [5.259, 2.05, 19.423], [3.667, 10.13, 17.521], [6.984, 11.289, 21.178], [1.731, 5.99, 23.125], [8.73, 11.244, 23.139], [8.734, 5.991, 23.125], [3.482, 6.038, 21.169], [8.454, 4.812, 19.52], [10.61, 9.473, 17.688], [3.581, 0.902, 19.046], [8.729, 3.186, 23.181], [9.896, 1.377, 16.784], [8.729, 8.431, 23.184], [3.692, 2.346, 17.511], [6.981, 7.286, 22.755], [7.41, 5.755, 15.645], [5.23, 3.184, 23.183], [1.732, 9.878, 21.665], [10.182, 2.884, 15.592], [8.557, 3.596, 17.995], [3.482, 3.51, 21.368], [10.482, 8.763, 21.373], [8.732, 9.877, 21.664], [10.48, 11.29, 21.183], [7.188, 6.39, 19.008], [6.981, 8.763, 21.372], [3.481, 11.29, 21.181], [10.481, 7.285, 22.755], [10.48, 2.043, 22.764], [3.481, 7.286, 22.755], [1.843, 7.217, 18.736], [1.966, 3.573, 17.792], [1.732, 3.186, 23.18], [10.363, 11.199, 18.95], [6.981, 2.039, 22.762], [5.251, 10.035, 19.516], [10.723, 8.156, 19.212], [5.264, 7.331, 18.976], [1.673, 2.861, 15.753], [1.617, 1.779, 18.704], [8.821, 2.037, 19.219], [8.78, 10.02, 19.571], [10.481, 3.511, 21.369], [5.236, 11.242, 23.137], [3.571, 4.88, 17.395], [5.233, 5.99, 23.125], [6.996, 7.322, 16.815], [2.067, 4.611, 19.499], [1.496, 9.895, 19.647], [5.268, 8.897, 17.702], [10.482, 6.038, 21.168], [6.98, 3.511, 21.369], [8.73, 4.625, 21.65], [3.482, 8.764, 21.373], [5.196, 4.813, 19.54], [5.257, 3.528, 18.024], [3.482, 2.041, 22.763], [8.906, 7.372, 18.771], [1.732, 8.43, 23.184], [9.925, 2.173, 13.607], [3.15, 4.117, 14.25], [10.241, 3.681, 11.412], [6.88, 10.576, 13.676], [5.805, 9.767, 13.647], [5.483, 4.952, 15.023], [8.696, 9.038, 16.367], [4.129, 6.741, 14.046], [9.075, 10.331, 12.571], [6.535, 6.404, 11.508], [5.178, 9.432, 12.438], [5.355, 6.101, 14.307], [2.579, 8.884, 14.583], [6.658, 2.296, 12.438], [10.472, 9.482, 14.528], [1.729, 10.723, 16.223], [6.9, 4.937, 17.532]]}, "run_times": ["melt and quench of 2 cells with the learned potential PET-MAD, 64 runs (161 atoms): 2,542 to 6,473 s each on 4 vCPUs (AMD EPYC, Intel Xeon).", "r²SCAN relaxation, 127 runs (161 atoms): 115 to 875 s each on 16 vCPUs (AMD EPYC, Intel Xeon).", "HSE06 single point, 4 runs (161 atoms): 391 to 465 s each on 16 vCPUs (AMD EPYC)."]}